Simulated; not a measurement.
{"formula": "C13H10Cl2N2PdS", "space_group": "P-1", "property": "spin–orbit splittings at the band edges", "method": {"name": "r²SCAN with spin–orbit coupling", "program": "dft", "known_error": "In our tests on 11 semiconductors with no atom heavier than tellurium, r²SCAN's split-off energies were typically 5% under the measured ones (in Carrier and Wei, arXiv:cond-mat/0403409), while its gaps are usually too narrow, and its spin splittings have had only one test against measurement (Sakano et al., arXiv:1205.3005)."}, "notes": ["The bands, and so the gap, were made self-consistent with spin–orbit coupling, with no atom moved.", "The crystal has an inversion, which with time reversal keeps every level twofold, so no band's spins are split.", "Coordinates of k are in the reciprocal axes of the conventional cell."], "caution": "The crystal's structure or ground state is in some doubt; see the notes after the results.", "values": {"r²SCAN_gap_without_the_coupling_eV": 1.63, "r²SCAN_gap_with_the_coupling_eV": 1.62, "valence_top_at": "near k = (−0.04, 0.42, 0.08)", "conduction_bottom_at": "near k = (0.06, 0.21, 0.08)", "valence_spin_splitting_meV": 0, "valence_spin_splitting_coefficient_α_eV_Å": 0, "conduction_spin_splitting_meV": 0, "conduction_spin_splitting_coefficient_α_eV_Å": 0}, "structure": {"cell": {"a": 7.151, "b": 8.648, "c": 11.021, "alpha": 105.06, "beta": 92.83, "gamma": 96.59}, "sites": [["N", "2i", 0.2247, 0.0881, 0.0074], ["N", "2i", 0.266, 0.9444, 0.9716], ["H", "2i", 0.0844, 0.4449, 0.3623], ["H", "2i", 0.0894, 0.4602, 0.8413], ["H", "2i", 0.1406, 0.3704, 0.135], ["H", "2i", 0.179, 0.9699, 0.3845], ["H", "2i", 0.2311, 0.3703, 0.9359], ["H", "2i", 0.2623, 0.0942, 0.7865], ["H", "2i", 0.2902, 0.3665, 0.7809], ["H", "2i", 0.3322, 0.9744, 0.5664], ["H", "2i", 0.41, 0.6951, 0.5019], ["H", "2i", 0.4378, 0.5394, 0.6615], ["Pd", "2i", 0.2784, 0.8125, 0.0935], ["C", "2i", 0.1151, 0.325, 0.3159], ["C", "2i", 0.1286, 0.2104, 0.3831], ["C", "2i", 0.1446, 0.2826, 0.1891], ["C", "2i", 0.1706, 0.055, 0.3284], ["C", "2i", 0.1882, 0.1281, 0.1323], ["C", "2i", 0.2019, 0.012, 0.2022], ["C", "2i", 0.2313, 0.4362, 0.8639], ["C", "2i", 0.3006, 0.9734, 0.7576], ["C", "2i", 0.3087, 0.884, 0.8464], ["C", "2i", 0.3379, 0.9047, 0.6349], ["C", "2i", 0.3594, 0.7273, 0.8113], ["C", "2i", 0.3829, 0.7475, 0.599], ["C", "2i", 0.3961, 0.6595, 0.6874], ["S", "2i", 0.3909, 0.6212, 0.9278], ["Cl", "2i", 0.0928, 0.2624, 0.5424], ["Cl", "2i", 0.3049, 0.6844, 0.2515]], "relaxed_in": "r²SCAN+rVV10", "starting_structure": "a measured one from the Crystallography Open Database"}, "ground_state": {"method": "r²SCAN+rVV10", "program": "dft", "energy_above_hull_meV_per_atom": 346, "magnetic_order": "none"}, "notes_on_the_results": {"notes": ["Without the coupling, neither edge is a threefold level that lies clear of the other bands, so no split-off energy is given.", "The remaining notes are on the crystal's structure and ground state.", "In our tests on crystals of molecules, so narrow a gap in r²SCAN+rVV10 was typically 25 to 40% narrower than HSE06's."]}, "run_times": {"this_property": ["r²SCAN single point, 2 runs (58 atoms): 13 s (18 k-points) and 43 s (72 k-points) on 16 vCPUs (Intel Xeon).", "r²SCAN single point with band energies, 3 runs (58 atoms, 18 k-points): from 23 s (bands at 30 k-points) to 39 s (bands at 80 k-points) on 16 vCPUs (Intel Xeon), summing to 88 s.", "r²SCAN+SOC single point with band energies (58 atoms, 18 k-points, with a search for the band edges over many further k-points): 56 s on 16 vCPUs (Intel Xeon).", "Together these used 53 vCPU-minutes."]}}